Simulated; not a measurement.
{"formula": "La2EuPt3Pb3", "space_group": "Amm2", "property": "plasma frequency and Fermi velocity", "method": {"name": "r²SCAN", "program": "The DFT code and BoltzTraP2 26.3.1", "known_error": "In our tests on 28 metals, its plasma frequencies missed the measured ones by 13% in the median and were mostly too high, most of all in the magnets Fe and FeSn, at 1.7 and 2.6 times the measured."}, "notes": ["BoltzTraP2 interpolated the bands from 1036 irreducible k-points. The sums over the Fermi surface are at 300 K, without spin–orbit coupling. The plasma frequency is Drude's, unscreened. All electrons are taken to have one mean free path λ, which isn't calculated. Correlations that make electrons heavier are left out.", "These are the figures of the magnetic order that is given, and can change much with that order.", "The remaining notes are on the crystal's structure and ground state.", "r²SCAN puts Eu's filled 4f levels too high, which narrows the gap of a compound of divalent Eu or closes it, and its volume can be 5% too small.", "r²SCAN can choose the wrong magnetic order in a metal."], "structure": {"cell": {"a": 4.194, "b": 13.59, "c": 7.812}, "sites": [["La", "4d", 0, 0.2065, 0], ["Eu", "2a", 0, 0, 0.384], ["Pt", "2a", 0, 0, 0.8008], ["Pt", "4e", 0.5, 0.1717, 0.2888], ["Pb", "2b", 0.5, 0, 0.0538], ["Pb", "4e", 0.5, 0.124, 0.6634]], "relaxed_in": "r²SCAN", "starting_structure": "a calculated one from the Open Quantum Materials Database"}, "values": {"plasma_frequency_eV": 2.0, "rms_fermi_velocity_1e5_m_per_s": 2.89, "resistivity_times_mean_free_path_1e-16_ohm_m2": 38.9, "lowest_plasma_frequency_eV": 1.67, "highest_plasma_frequency_eV": 2.37, "resistivity_times_mean_free_path_along_best_axis_1e-16_ohm_m2": 29.0, "resistivity_times_mean_free_path_along_worst_axis_1e-16_ohm_m2": 53.7}, "ground_state": {"method": "r²SCAN", "program": "dft", "energy_above_hull_meV_per_atom": 0, "magnetic_order": "antiferromagnetic"}, "notes_on_the_results": {"notes": ["The plasma frequency is 2.37 eV along a, 1.89 along c and 1.67 along b, with a root mean square of 2.00. On their own k-mesh, these sums have 0.45 states per eV and atom at the Fermi level.", "The resistivity times λ is 29.0 × 10⁻¹⁶ Ω m² along a, 41.6 along c and 53.7 along b, with a harmonic mean of 38.9."]}, "run_times": {"this_property": ["r²SCAN single point with band energies, 10 runs (18 atoms, 192 k-points, spin-polarised): from 2.8 min (bands at 56 k-points) to 7.7 min (bands at 320 k-points) on 16 vCPUs (Intel Xeon), summing to 59 min.", "BoltzTraP2, band interpolation and Boltzmann transport, 4 runs (18 atoms): from 6 s (28 bands, 165 irreducible k-points) to 13 s (28 bands, 1,036 irreducible k-points) on 4 vCPUs (AMD EPYC), summing to 33 s.", "Together these used 16 vCPU-hours."]}}